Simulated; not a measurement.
{"formula": "PbMn3Br8", "space_group": "R-3m", "property": "effective masses", "method": {"name": "r²SCAN+U+rVV10 without spin–orbit coupling or phonons, as the bare bands' conductivity masses, averaged over each edge's carriers at 300 K", "program": "The DFT code and BoltzTraP2 26.3.1", "known_error": "We have no test on magnets, whose masses depend strongly on the functional and the U."}, "notes": ["A carrier's mass is the harmonic mean over directions.", "The distance to the next band is the least at one k-point, among the states within 0.1 eV of the edge.", "Spin–orbit coupling on its heavy atoms can change the masses markedly.", "The moments are held in their order, which a real crystal may have lost at 300 K. Another order, even of nearly the same energy, can halve or double a heavy mass.", "Values are capped at 50 mₑ. A heavier mass is only rough, and the interpolation's noise can make it far too light.", "These masses can depend strongly on the U, and with the same U two codes differed by a quarter in one of our tests. Real carriers in such a crystal may hop as small polarons, which are left out.", "The remaining notes are on the crystal's structure and ground state.", "In our tests on five chlorides and bromides, the gap in r²SCAN with a U was up to 1.5 eV too narrow.", "With spin–orbit coupling a gap in r²SCAN+U+rVV10 is usually too narrow, so it needn't be nearer the real one than the gap without.", "r²SCAN+U+rVV10 can choose the wrong magnetic order, or give one to a crystal that really has none."], "values": {"electron_mass_mₑ": 2.7, "electron_masses_by_direction_mₑ": {"in the ab plane": 1.8, "along c": "over 50"}, "electron_density_of_states_mass_mₑ": 6.5, "effective_density_of_conduction_states_at_300_K_per_cm3": 4.1e+20, "distance_to_the_next_conduction_band_of_its_spin_eV": 0.0, "hole_mass_mₑ": 2.2, "hole_masses_by_direction_mₑ": {"in the ab plane": 1.6, "along c": 10}, "hole_density_of_states_mass_mₑ": 6.0, "effective_density_of_valence_states_at_300_K_per_cm3": 3.6e+20, "distance_to_the_next_valence_band_of_its_spin_eV": 0.05}, "structure": {"cell": {"a": 8.039, "c": 18.783}, "sites": [["Pb", "3a", 0, 0, 0], ["Mn", "9e", 0.5, 0, 0], ["Br", "6c", 0, 0, 0.2535], ["Br", "18h", 0.1521, 0.8479, 0.5841]], "relaxed_in": "r²SCAN+U+rVV10 (U = 1.7 eV on Mn)", "starting_structure": "a calculated one from the Alexandria database"}, "ground_state": {"method": "r²SCAN+U+rVV10", "program": "dft", "energy_above_hull_meV_per_atom": 38, "magnetic_order": "antiferromagnetic"}, "notes_on_the_results": {"notes": ["Electrons: 1.83 mₑ in the ab plane and 220 along c, with a harmonic mean of 2.73. Their density-of-states mass, with all bands and valleys, is 6.45 mₑ. Two bands of one spin meet at the edge, to within 5 meV.", "The magnetic cell is twice as large as the crystal's primitive cell. That folds the bands, so the next band can be the same one, brought from another wavevector.", "The remaining notes are on the crystal's structure and ground state.", "The crystal's relaxation began in space group C2/m with 12 atoms in the primitive cell, and ended within 0.03 Å of the higher symmetry of space group R-3m."]}, "run_times": {"this_property": ["r²SCAN+U+rVV10 single point with band energies, 8 runs (24 atoms, 64 k-points, spin-polarised): from 18 s (bands at 1 k-point) to 3.6 min (bands at 160 k-points) on 16 vCPUs, summing to 12 min.", "BoltzTraP2, band interpolation and Boltzmann transport (24 atoms, 24 bands, 355 irreducible k-points): 5 s on 4 vCPUs (AMD EPYC).", "Together these used 3.1 vCPU-hours."]}}